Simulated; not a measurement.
{"formula": "Ba3ScTa2O9", "space_group": "P-3m1", "property": "relaxed structure and formation energy", "method": {"name": "r²SCAN", "program": "dft", "known_error": "On oxides and halides in our tests, it missed measured formation enthalpies by 0.07 eV per atom and volumes by 1% on average. Its competing phases and elements may have used one too. Put on one zero, their energies agreed within 0.13 meV per atom in nine of ten, but about one magnetic run in fifty ended in another state."}, "notes": ["A learned potential took the relaxation's first steps, and DFT finished it. No distortion of lower symmetry was looked for, except any that an order of spins or orbitals brings, so the crystal may be unstable against one.", "The values with spin–orbit coupling rest on a further run, with no atom moved. All the others leave it out.", "The hull is built from a list of measured and predicted phases of these elements, in the same method. Most of those were relaxed by a learned potential and then loosely by DFT, which in a few left the potential's cell as it was.", "In our tests the cohesive energies of 22 transition metals missed by 0.4 eV per atom on average, and a compound carries its elements' errors in proportion.", "The states at the Fermi level are averaged over about 0.1 eV.", "A label such as Ba1 counts that element's sites, in the structure's order.", "The formation energy is relative to bcc Ba, hcp Sc (ferromagnetic in r²SCAN, unlike the real metal; the moments lower that metal by about 40 meV per Sc atom), bcc Ta and O₂ molecules.", "Our list of phases has no other structure of this formula, so none was compared."], "structure": {"cell": {"a": 5.815, "c": 7.121}, "sites": [["Ba", "1a", 0, 0, 0], ["Ba", "2d", "1/3", "2/3", 0.3368], ["Sc", "1b", 0, 0, 0.5], ["Ta", "2d", "1/3", "2/3", 0.8311], ["O", "3e", 0.5, 0, 0], ["O", "6i", 0.1714, 0.8286, 0.6741]], "relaxed_in": "r²SCAN", "before_relaxation": {"source": "a calculated one from the Alexandria database", "space_group": "P-3m1", "cell": {"a": 5.871, "c": 7.19}, "sites": [["Ba", "1a", 0, 0, 0], ["Ba", "2d", "1/3", "2/3", 0.3366], ["Sc", "1b", 0, 0, 0.5], ["Ta", "2d", "1/3", "2/3", 0.831], ["O", "3e", 0.5, 0, 0], ["O", "6i", 0.1713, 0.8287, 0.674]]}}, "values": {"formation_energy_eV_per_atom": -3.379, "energy_above_hull_meV_per_atom": 16, "cohesive_energy_eV_per_atom": 6.82, "band_gap_eV": 0.0, "states_at_fermi_level_per_eV_per_atom": 0.21, "unenhanced_sommerfeld_coefficient_mJ_per_K2_per_mol_of_atoms": 0.5, "density_g_per_cm3": 7.67, "volume_Å3_per_atom": 13.9, "magnetic_order": "none", "formation_energy_with_spin_orbit_eV_per_atom": -3.378, "band_gap_with_spin_orbit_eV": 0.0, "states_at_fermi_level_with_spin_orbit_per_eV_per_atom": 0.22, "dimensions_of_bonding": 3, "is_polar": false, "nearest_neighbours_Å": {"Ta–O": 1.98, "Sc–O": 2.12, "Ba–O": 2.89}, "neighbours": {"Ba1": "12 O (6 at 2.89 and 6 at 2.91 Å) [BaO₁₂ cuboctahedron]", "Ba2": "12 O (3 at 2.90, 6 at 2.91 and 3 at 2.93 Å) [BaO₁₂ cuboctahedron]", "Sc": "6 O at 2.12 Å [ScO₆ octahedron]", "Ta": "6 O (3 at 1.98 and 3 at 2.06 Å) [TaO₆ octahedron]", "O1": "2 Ta at 2.06 Å (180° apart) and 4 Ba (2 at 2.91 and 2 at 2.93 Å)", "O2": "1 Ta at 1.98 Å, 1 Sc at 2.12 Å (Ta–O–Sc 179°) and 4 Ba (1 at 2.89, 1 at 2.90 and 2 at 2.91 Å)"}, "shortest_distances_of_other_pairs_Å": {"Ba–Ta": 3.52, "Ba–Sc": 3.55}, "lowest_mixture_of_other_formulas": [{"formula": "Ba2ScTaO6", "space_group": "Fm-3m", "share_of_atoms": 0.667, "formation_energy_eV_per_atom": -3.501, "structure_is_from": "the Materials Project"}, {"formula": "Ba5Ta4O15", "space_group": "P-3m1", "share_of_atoms": 0.32, "formation_energy_eV_per_atom": -3.315, "structure_is_from": "the Materials Project"}, {"formula": "Ta", "space_group": "P-42_1m", "share_of_atoms": 0.013, "formation_energy_eV_per_atom": -0.01, "lies_below_the_elements_reference": true, "structure_is_from": "the Materials Project"}], "energy_above_that_mixture_meV_per_atom": 16}, "notes_on_the_results": {"notes": ["Through its 12 O, Ba1 shares faces with 6 Ba, 2 Sc and 6 Ta, and corners with 12 Ba. Through its 12 O, Ba2 shares faces with 6 Ba, 3 Sc and 5 Ta, and corners with 12 Ba. Through its 6 O, Sc shares faces with 8 Ba, and corners with 6 Ta. Through its 6 O, Ta shares faces with 8 Ba, and corners with 3 Sc and 3 Ta (Ta–O–Ta 180°).", "No lower state came from starting with parallel or opposed spins.", "Its Fermi level lies about 0.5 eV above a gap of about 3.5 eV, with 1 electron between them for every 15 atoms."]}, "run_times": {"relaxation_and_ground_state": ["The learned potential PET-MAD, first guess at the structure, which DFT may not use (15 atoms): 14 s on 4 vCPUs (Intel Xeon).", "r²SCAN single point, 6 runs (15 atoms): from 10 s (144 k-points, light settings) to 41 s (100 k-points, spin-polarised, light settings) on 4 vCPUs (AMD EPYC), summing to 1.8 min.", "r²SCAN single point, 5 runs: from 10 s (15 atoms, 525 k-points) to 22 s (30 atoms, 50 k-points, spin-polarised, light settings) on 16 vCPUs (AMD EPYC), summing to 84 s.", "r²SCAN relaxation (15 atoms, 243 k-points, 4 steps): 10 s on 16 vCPUs (AMD EPYC).", "r²SCAN single point with band energies (15 atoms, 288 k-points, bands at 117 k-points): 9 s on 16 vCPUs (AMD EPYC).", "r²SCAN single point with density of states (15 atoms, 100 k-points, 800-point k-mesh for the density of states): 10 s on 16 vCPUs (AMD EPYC).", "r²SCAN+SOC single point with density of states (15 atoms, 100 k-points, 800-point k-mesh for the density of states): 23 s on 16 vCPUs (AMD EPYC).", "Together these used 44 vCPU-minutes."]}}